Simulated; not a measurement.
{"formula": "Li2Cu2HfS4", "space_group": "C2/m", "property": "effective masses", "method": {"name": "r²SCAN without spin–orbit coupling or phonons, as the bare bands' conductivity masses, averaged over each edge's carriers at 300 K", "program": "The DFT code and BoltzTraP2 26.3.1"}, "notes": ["A carrier's mass is the harmonic mean over directions.", "The distance to the next band is the least at one k-point, among the states within 0.1 eV of the edge.", "The remaining notes are on the crystal's structure and ground state.", "r²SCAN puts Cu's and Ag's filled d levels too high, so such a compound's gap is typically 0.6 to 1.1 eV too narrow, and can close."], "caution": "Some of these results are doubtful; see the notes after them.", "structure": {"cell": {"a": 13.732, "b": 3.645, "c": 7.035, "beta": 120.04}, "sites": [["Li", "4i", 0.1564, 0, 0.5322], ["Cu", "4i", 0.3224, 0, 0.0253], ["Hf", "2a", 0, 0, 0], ["S", "4i", 0.2182, 0, 0.2163], ["S", "4i", 0.4903, 0, 0.7364]], "relaxed_in": "r²SCAN", "starting_structure": "a calculated one, made by putting other elements into a structure from the Materials Project or the Crystallography Open Database and relaxing it with the learned potential PET-OMat"}, "values": {"electron_mass_mₑ": 0.49, "electron_masses_by_direction_mₑ": {"along b": 0.25, "along c": 0.52, "normal to the bc plane": 5.4}, "electron_density_of_states_mass_mₑ": 0.79, "effective_density_of_conduction_states_at_300_K_per_cm3": 1.8e+19, "conduction_bottom_at": "Γ", "distance_to_the_next_conduction_band_eV": 1.71, "hole_mass_mₑ": 0.94, "hole_masses_by_direction_mₑ": {"along b": 0.39, "at 9° from a": 2.0, "at 9° from the normal to the ab plane": 9.7}, "hole_density_of_states_mass_mₑ": 1.7, "effective_density_of_valence_states_at_300_K_per_cm3": 5.7e+19, "valence_top_at": "Γ", "distance_to_the_next_valence_band_eV": 0.16}, "ground_state": {"method": "r²SCAN", "program": "dft", "energy_above_hull_meV_per_atom": 33, "magnetic_order": "none"}, "notes_on_the_results": {"notes": ["The gap of these bands, 0.53 eV, is well under HSE06's with spin–orbit coupling, 1.22, so a light band's mass is probably too light."], "on_the_method": {"known_error": "These bands' gap is far from HSE06's, which our tests don't cover, and a light band's mass can then be off by a factor of two or more."}}, "run_times": {"this_property": ["r²SCAN single point with band energies (9 atoms, 144 k-points, bands at 112 k-points): 15 s on 4 vCPUs (AMD EPYC).", "r²SCAN single point with band energies, 4 runs (9 atoms, 144 k-points): from 6 s (bands at 255 k-points) to 12 s (bands at 320 k-points) on 16 vCPUs (AMD EPYC), summing to 33 s.", "BoltzTraP2, band interpolation and Boltzmann transport (9 atoms, 3 bands, 595 irreducible k-points): 6 s on 4 vCPUs (AMD EPYC).", "Together these used 10 vCPU-minutes."]}}